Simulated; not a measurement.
{"conductor": "RuAl (CsCl type)", "boundary": "Σ9 (221)[1-10] symmetric tilt boundary", "disorientation_deg": 38.9, "guest": "P in place of Ru", "series": ["The resistance that guests add to the Σ9 (221)[1-10] symmetric tilt boundary of RuAl (CsCl type)", "The resistance that P adds to conductors' grain boundaries"], "method": "Landauer transmission at zero bias between two semi-infinite perfect crystals, from plane-wave PAW DFT in our DFT code, in r²SCAN, PBEsol and LAK (the meta-GGA of Lebeda, Aschebrock and Kümmel), all on one structure. The junction's potential comes from a slab of 97 atoms, with about 15 Å or more of each crystal, k-points that span 38 Å or more, a Gaussian smearing of 0.1 eV and no search for lower electronic states. Each crystal's potential comes from a bulk run of its own. The plane waves fade out smoothly around 450 eV in r²SCAN, 360 eV in PBEsol and 570 eV in LAK. The conductance per area, G, is averaged over the electrons' energies at 300 K, with the atoms at rest, and is summed over 680 inequivalent k-points in r²SCAN, which the program refined. With G₁ and G₂ the perfect crystals' ballistic conductances, the specific resistance is 1/G − (1/G₁ + 1/G₂)/2, a formula that takes the arriving electrons' directions to be randomised. 1 fΩ m² is 10⁻¹⁵ Ω m². Those sizes and methods are of the cell with 3.75 guests per nm². The clean boundary has the same cutoffs, in its own repeat.", "structure_found_by": "The clean boundary is flat, ordered and at 0 K. 1,009 trials on interatomic potentials, ranked by the learned potential PET-MAD, proposed its forms, at the crystal's own composition. r²SCAN relaxed the best in a periodic bicrystal, whose boundaries are about 12 Å apart, and this is the lowest that ended soundly, or the simplest that ties with it. It was then set between two perfect crystals at r²SCAN's lattice, which were held at the offset of that bicrystal's grains, and r²SCAN relaxed the 19 Å between them again, in a slab with about 7 Å or more of each. At 1.25 guests per nm², a learned potential proposed the guest's sites, r²SCAN relaxed 4 of them, and the lowest sound one was taken. Each denser cell starts from that site in a smaller repeat, with no new search, so it needn't be the lowest form at its coverage, and whether it would form wasn't calculated. Every cell was relaxed as a bicrystal with guests at one of its two boundaries, whose grains could part and slide, and then between perfect crystals as the clean one was. The guests are an ordered array, and not a random one. The dilute guest had no moment over 0.1 μB, so no cell has spin.", "tests": "On 15 ordered grain boundaries in 11 conductors, 25 Å of each crystal in the slab changed the resistance by at most 0.5%. Relaxing a region about 10 Å thicker around each of those boundaries changed its resistance by at most 2%. As a second code, SIESTA with TBtrans repeated 200 of our smaller ordered boundaries in PBEsol, on the same structures and by the same formula. Of those, 95 had a guest, and 183 were drawn at random. It gave no result on 2 more. Our DFT code's whole resistance differed from SIESTA's by a median 1.3%, and by at most 20%. In seven null tests, in which the guest was the host's own atom in a shaken supercell, the resistance came within 1.5% of the clean boundary's, and our margin for a real change is twice that. Without the refined run, what the guests add in the main method moved by a median 0.2% of the clean boundary's resistance, and by at most 3%, in 51 cells of 19 cases. A null test at copper's coherent twin was then 3.6% off, so without that run the margin is 7% at a boundary that reflects under a tenth.", "lab_check": "We found no usable measurement of what a known amount of an impurity adds to a boundary's resistance. On elemental metals' clean boundaries this method missed its lab check, as in earlier studies, since real polycrystals resisted up to several times as much.", "the_dilute_site": {"about": "In r²SCAN, PBEsol and RPBE, on r²SCAN's structures, scaled to each method's lattice, at a fixed length and at 0 K. A negative energy favours the boundary over the guest's lowest such site in the bulk. That form was also relaxed in a larger cell, of 432 sites, and these energies count from there. In 20 tests, twice the area moved such an energy by about 0.04 eV on average (3 to 6% of the mean size), and by 0.2 eV at most. The lab check above isn't of these energies.", "sort": "in place of Ru", "distance_from_the_boundary's_plane_A": 1.2}, "by_coverage": [{"guests_per_nm2": 1.25, "guests'_spacing_along_their_rows_and_between_those_A": [8.9, 8.9], "doubts": ["Some of these results are doubtful; see the notes after them."], "results": {"r²SCAN": {"specific_resistance_fOhm_m2": 1.12, "conductance_per_fOhm_m2": 0.5404, "perfect_crystal's_ballistic_conductance_per_fOhm_m2": 1.38, "percent_of_channels_reflected": 60.8, "program's_estimate_of_the_k_sum's_error_in_the_conductance_percent": 0.9}, "PBEsol": {"specific_resistance_fOhm_m2": 1.08, "conductance_per_fOhm_m2": 0.554, "perfect_crystal's_ballistic_conductance_per_fOhm_m2": 1.38, "percent_of_channels_reflected": 59.8, "program's_estimate_of_the_k_sum's_error_in_the_conductance_percent": 0.9}, "LAK": {"specific_resistance_fOhm_m2": 1.18, "conductance_per_fOhm_m2": 0.5234, "perfect_crystal's_ballistic_conductance_per_fOhm_m2": 1.38, "percent_of_channels_reflected": 62.0, "program's_estimate_of_the_k_sum's_error_in_the_conductance_percent": 0.8}}, "clean_boundary's_specific_resistance_fOhm_m2": {"r²SCAN": 0.85, "PBEsol": 0.819, "LAK": 0.901}, "added_resistance_fOhm_m2": {"r²SCAN": 0.274, "PBEsol": 0.26, "LAK": 0.283}, "added_as_percent_of_the_clean": {"r²SCAN": 32, "PBEsol": 32, "LAK": 31}, "agreement": "All 3 methods with a value have it raise the resistance, by 31% to 32%.", "in_r²SCAN": {"guest's_neighbours_within_1.25_times_its_shortest_bonds_A": {"Ru": [2.31, 2.45, 2.57, 2.57], "Al": [2.38, 2.83, 2.86, 2.88, 2.88]}, "widening_over_the_clean_boundary_A": 0.02, "grains'_slide_from_the_start_A": 0.01, "largest_change_in_a_distance_under_3.5_A_from_the_start_A": 0.01, "guest's_Bader_charge_e": -0.85}, "notes_on_the_results": {"doubts": ["In r²SCAN and PBEsol and LAK this cell or the clean one lacks the second, refined self-consistent run, so their difference is less sure."]}}, {"guests_per_nm2": 3.75, "guests'_spacing_along_their_rows_and_between_those_A": [4.2, 6.3], "doubts": ["Some of these results are doubtful; see the notes after them."], "results": {"r²SCAN": {"specific_resistance_fOhm_m2": 1.41, "conductance_per_fOhm_m2": 0.4685, "perfect_crystal's_ballistic_conductance_per_fOhm_m2": 1.38, "percent_of_channels_reflected": 66.0, "program's_estimate_of_the_k_sum's_error_in_the_conductance_percent": 0.7}, "PBEsol": {"specific_resistance_fOhm_m2": 1.36, "conductance_per_fOhm_m2": 0.4805, "perfect_crystal's_ballistic_conductance_per_fOhm_m2": 1.38, "percent_of_channels_reflected": 65.1, "program's_estimate_of_the_k_sum's_error_in_the_conductance_percent": 0.8}, "LAK": {"specific_resistance_fOhm_m2": 1.5, "conductance_per_fOhm_m2": 0.4499, "perfect_crystal's_ballistic_conductance_per_fOhm_m2": 1.38, "percent_of_channels_reflected": 67.3, "program's_estimate_of_the_k_sum's_error_in_the_conductance_percent": 0.8}}, "clean_boundary's_specific_resistance_fOhm_m2": {"r²SCAN": 0.85, "PBEsol": 0.819, "LAK": 0.901}, "added_resistance_fOhm_m2": {"r²SCAN": 0.558, "PBEsol": 0.537, "LAK": 0.595}, "added_as_percent_of_the_clean": {"r²SCAN": 66, "PBEsol": 66, "LAK": 66}, "agreement": "All 3 methods with a value have it raise the resistance, by 66%.", "in_r²SCAN": {"guest's_neighbours_within_1.25_times_its_shortest_bonds_A": {"Ru": [2.31, 2.32, 2.54, 2.54], "Al": [2.43, 2.43]}, "widening_over_the_clean_boundary_A": 0.19, "grains'_slide_from_the_start_A": 0.84, "largest_change_in_a_distance_under_3.5_A_from_the_start_A": 1.46, "guest's_Bader_charge_e": -0.94}, "notes_on_the_results": {"doubts": ["From its start at the searched site the grains slid by 0.8 Å, and neighbours' distances changed by up to 1.5 Å. So the boundary has changed its form, and the added resistance includes that.", "In r²SCAN and PBEsol and LAK this cell or the clean one lacks the second, refined self-consistent run, so their difference is less sure."]}}], "the_boundary": {"about": "In r²SCAN, for the clean boundary in the periodic bicrystal. A bond joins unlike atoms within 3.23 Å. An atom is disturbed if its neighbours lie, as a root mean square, over a tenth of the shortest bond from their places in either grain.", "lattice_constants_A": [2.983, 2.983, 2.983], "energy_J_m2": 1.582, "excess_volume_A3_per_A2": 0.28, "repeat's_area_A2": 26.7, "the_boundary's_plane_is": "a mirror", "disturbed_atoms_per_nm2": 41.2, "net_bonds_missing_per_nm2": 7.5, "shortest_distances_A": {"bicrystal": {"Al–Al": 2.75, "Al–Ru": 2.34, "Ru–Ru": 2.53}, "bulk": {"Al–Al": 2.98, "Al–Ru": 2.58, "Ru–Ru": 2.98}}}, "structure_at_3.75_guests_per_nm2": {"guest's_place_among_the_atoms_between_counted_from_0": 16, "repeat_in_the_plane_A": [[4.2186, 0.0, 0.0], [2.1093, 6.328, 0.0]], "lower_crystal": {"fills_the_heights_below_A": 2.867, "vectors_A": [[4.2186, 0.0, 0.0], [-2.1093, 6.328, 0.0], [0.0, -2.8124, 0.9943]], "atoms_A": [["Ru", 2.065, 0.041, 6.099], ["Al", 2.065, -0.662, 8.585]]}, "atoms_between_A": [["Ru", 4.177, 2.155, 3.112], ["Al", 2.066, 0.75, 3.619], ["Ru", 2.068, 5.67, 4.102], ["Al", 4.175, 4.262, 4.615], ["Ru", 2.065, 2.858, 5.106], ["Al", 4.175, 1.46, 5.601], ["Ru", 2.064, 0.044, 6.095], ["Al", 2.059, 4.958, 6.587], ["Ru", 4.156, 3.584, 7.111], ["Al", 2.068, 2.124, 7.585], ["Ru", 4.186, 0.715, 8.071], ["Al", 4.182, 5.687, 8.606], ["Ru", 1.999, 4.207, 9.196], ["Al", 4.122, 2.776, 9.458], ["Ru", 2.159, 1.52, 10.219], ["Al", 0.094, 0.032, 10.4], ["P", 1.237, 3.627, 11.305], ["Al", 2.384, 0.029, 12.206], ["Ru", 4.538, 1.517, 12.39], ["Al", 2.575, 2.774, 13.151], ["Ru", 4.7, 4.205, 13.412], ["Al", 2.516, 5.681, 13.998], ["Ru", 2.513, 0.71, 14.535], ["Al", 4.631, 2.119, 15.02], ["Ru", 2.543, 3.578, 15.499], ["Al", 4.641, 4.952, 16.022], ["Ru", 0.417, 0.036, 16.511], ["Al", 2.525, 1.455, 17.007], ["Ru", 4.635, 2.85, 17.5], ["Al", 2.525, 4.255, 17.995], ["Ru", 4.632, 5.665, 18.504], ["Al", 0.417, 0.742, 18.989], ["Ru", 2.524, 2.146, 19.494], ["Al", 4.637, 3.551, 19.981], ["Ru", 2.529, 4.957, 20.484], ["Al", 2.53, 0.034, 20.984], ["Ru", 4.64, 1.442, 21.479]], "upper_crystal": {"fills_the_heights_above_A": 21.729, "vectors_A": [[-4.2186, 0.0, 0.0], [2.1093, -6.328, 0.0], [0.0, 2.8124, 0.9943]], "atoms_A": [["Ru", 2.531, -0.67, 18.497], ["Al", 2.531, 0.033, 20.983]]}}, "run_times": ["r²SCAN relaxation between two leads, in our DFT code (65 atoms): 10 s on one H200.", "r²SCAN relaxation of a bicrystal and its third vector, in our DFT code, 2 runs (144 atoms): 50 to 81 s each on 32 vCPUs (AMD EPYC, AMD EPYC 9755).", "r²SCAN relaxation between two leads, in our DFT code, 2 runs (65 to 195 atoms): 110 to 619 s each on 32 vCPUs (Intel Xeon).", "r²SCAN transmission in our DFT code (291 atoms): 332 s on one H100.", "PBEsol transmission in our DFT code (291 atoms): 277 s on one H100.", "LAK transmission in our DFT code (291 atoms): 402 s on one H100.", "r²SCAN transmission in our DFT code, 2 runs (97 atoms): 387 to 1,060 s each on 32 vCPUs (Intel Xeon).", "PBEsol transmission in our DFT code, 2 runs (97 atoms): 412 to 504 s each on 32 vCPUs (AMD EPYC, AMD EPYC 9755).", "LAK transmission in our DFT code, 2 runs (97 atoms): 640 to 724 s each on 32 vCPUs (AMD EPYC, AMD EPYC 9755).", "r²SCAN relaxation of a bicrystal and its third vector, in our DFT code, 2 runs (48 atoms): 22 to 169 s each on 16 vCPUs (Intel Xeon, Intel Xeon 6975P-C)."]}